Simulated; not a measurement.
{"property": "adsorption energy", "adsorbate": "CF2", "adsorbate_name": "difluorocarbene", "adsorbate_formula": "CF2", "surface": "W(110), with half a layer of O in threefold hollows (2×1)", "series": ["Adsorption of CF2 on metals with adsorbed O, changing the metal, with its usual cover of O"], "definition": "The energy of the slab with one adsorbate, less those of the relaxed clean slab and the free adsorbate, so that a negative one means binding. It has no zero-point, thermal or spin–orbit term.", "method": "Plane-wave PAW DFT, with a dipole correction and Gaussian smearing of 0.2 eV, extrapolated to none. r²SCAN+rVV10 relaxed the slabs at a cutoff of 570 eV with a Γ-centred 3×3 mesh. rev-vdW-DF2 and vdW-DF2 each relaxed the lowest structure and its references again, with no search of its own (so a looser form may be lower in it) and with the slab scaled to its own lattice, at 510 eV (570 for vdW-DF2). The free adsorbate is in a box, at Γ with 0.01 eV of smearing. The DFT code's cutoffs are the middle of a smooth edge, and its single points have its search for lower electronic states. The slab's runs have no spin.", "slab": "The slab was cut from the bulk crystal, with 4 atomic layers. The lowest 2 are held at the bulk's places. Its cell has 64 W and 8 O, and one adsorbate on one side, which is 0.88 per nm².", "search": "The learned potential PET-MAD with D3 and another learned potential proposed poses from 208 starts and 24 further moves. DFT took a few steps in 13 trials, and went on to relax 4. The search was for the whole molecule, and didn't look for its reactions, whose products may lie much lower. Starts were put in contact, so a barrier may lie between the gas and a structure here.", "known_errors": "This sort of face wasn't checked against measurements. On others r²SCAN+rVV10 mostly bound small adsorbates too strongly, with mean errors of 23% for atoms, radicals and CO on bare metals, 31% for other molecules there and 41% on bare conducting compounds. Against the RPA on its own structures, on Cu, Ru, Mo and TiN, r²SCAN+rVV10 bound molecules more strongly by 0.42 eV on average (44%, in 38 cases), and atoms and radicals by 0.45 eV (12%, in 17). rev-vdW-DF2 did so by 21% and 13%. In 70 random cases, two searches that were at least as thorough as this one differed by over 0.05 eV in five (by up to 1.2 eV, or about 50%), and in a sixth only one of them found a minimum with the molecule whole. So a lower structure is missed in a few per cent or more. In 25 cases, 1.3 to 2 times the area moved the energy by 0.02 eV on average (1%), and 0.19 at most. On ten metallic faces two more held layers moved CO's and O's energies by 0.06 eV on average (2%), and by 0.13 at most.", "adsorption_energy_eV": {"r²SCAN+rVV10": -2.47, "rev-vdW-DF2": -2.26, "vdW-DF2": null}, "why_null": {"vdW-DF2": "It didn't keep this form in that functional. It is split into CF (bonded to the surface's W) and F (bonded to the surface's W). Within the adsorbate 1 C–F bond opened."}, "agreement": "The 2 functionals agree on the sign. They span 0.21 eV, or 9% of r²SCAN+rVV10's value.", "lower_product_from_another_start": {"about": "So in r²SCAN+rVV10 the whole adsorbate is at best metastable. The barrier to this wasn't calculated and may be high, and other products may lie lower.", "binding": "It is split into CF (bonded to the surface's W) and F (bonded to the surface's W). Within the adsorbate 1 C–F bond opened.", "energy_from_the_same_zero_eV": {"r²SCAN+rVV10": -4.15, "rev-vdW-DF2": -3.82, "vdW-DF2": -3.24}}, "in_r²SCAN+rVV10": {"geometry": {"about": "A bond here is a distance within 0.4 Å of the sum of two covalent radii, or 0.3 Å with H.", "binding": "Its C is bonded to 2 W of the surface; 1 of its F is bonded to 1 W of the surface.", "bonds_to_the_surface": {"adsorbate C (which had bonds to 2 F) to surface W (which had 1 O among its neighbours)": {"ang": [2.1], "bond_index_ICOBI": [0.71]}, "adsorbate C (which had bonds to 2 F) to surface W (which had 2 O among its neighbours)": {"ang": [2.16], "bond_index_ICOBI": [0.63]}, "adsorbate F (which had bonds to 1 C) to surface W (which had 1 O among its neighbours)": {"ang": [2.32], "bond_index_ICOBI": [0.16]}}, "height_of_its_lowest_C_over_the_outermost_O_ang": 0.5, "its_most_changed_bonds_free_and_adsorbed_ang": {"C–F": [[1.305, 1.487], [1.305, 1.339]]}, "angles_free_and_adsorbed_deg": {"at its bonded C": [[104.5], [102.0]]}, "largest_move_in_the_slab_but_for_H_ang": {"W": 0.12}, "shortest_distance_to_its_periodic_images_ang": 8.97}, "parts_of_the_energy_eV": {"straining_the_slab": 0.2, "straining_the_adsorbate": 0.46, "joining_the_two_in_those_shapes": -3.13}, "rVV10's_term_within_the_whole_eV": -0.28, "bader_charges_e": {"net_on_the_adsorbate's_atoms": -0.82, "at_its_closest_bonds_before_and_after": {"adsorbate C (which had bonds to 2 F)": [1.37, 0.47], "surface W (which had 2 O among its neighbours)": [0.64, 0.86], "adsorbate F (which had bonds to 1 C)": [-0.69, -0.63], "surface W (which had 1 O among its neighbours)": [0.38, 0.71]}}, "dipole_of_the_free_adsorbate_debye": 0.68, "work_function_clean_and_covered_eV": [5.13, 5.44], "d_band_centre_of_the_clean_site_from_the_fermi_level_eV": {"W": -0.18}, "vibrations": {"about": "Harmonic and unscaled. The slab is fixed. Modes against the surface are rough, and those under 100 cm⁻¹ aren't listed.", "free_per_cm": [1214, 1086, 669], "adsorbed_per_cm": [1108, 704, 547, 505, 301, 267, 167, 140, 104], "change_of_zero_point_energy_on_adsorption_eV": 0.05}, "structure": {"about": "In Å, from the slab's nearest atom, with z along the outward normal.", "cell_ang": [[10.951, 0.0, 0.0], [-3.65, 10.325, 0.0], [0.0, 0.0, 25.0]], "adsorbate": ["C -1.31 0.40 1.59", "F -1.24 -0.27 2.75", "F -1.42 1.81 2.05"], "nearest_atoms_of_the_slab": ["W 0.00 0.00 0.00", "W -2.67 -0.08 -0.02", "W -0.96 2.61 -0.07", "O 0.55 3.48 1.09", "O 1.50 0.88 1.12", "O -4.12 0.90 1.09", "O -3.17 -1.80 1.11", "W -3.59 2.51 -0.06", "W -1.74 -2.66 -0.05", "W -1.76 1.24 -2.29"]}}, "as_the_other_functionals_relaxed_it": {"rev-vdW-DF2": {"lattice_longer_by_percent": 0.3, "bond_from_its_C_to_W_ang": 2.11}}, "orbital_levels_from_the_vacuum_eV": {"about": "An empty level within 1.2 eV of the vacuum is left out.", "r²SCAN+rVV10": {"free_adsorbate": {"highest_filled": -7.59, "lowest_empty": -3.33}}}, "runs_below": "They are those on the slab with its adsorbate, and any that ran out of memory. The references' had like inputs, and are left out with their warnings. The first steps were stopped after six on purpose, which the DFT code can call a failure.", "run_times": ["relaxations with a learned potential, and not DFT (75 atoms): 25 s on one shared H100.", "search for poses with the learned potential PET-MAD-S 1.6.0 and D3 (75 atoms): 349 s on 16 vCPUs (AMD EPYC).", "r²SCAN+rVV10 first steps from several poses in the DFT code, 4 runs (75 atoms): 874 to 1,069 s each on 8 vCPUs (AMD EPYC).", "r²SCAN+rVV10 relaxation, 2 runs (75 atoms): 453 to 687 s each on 8 vCPUs (AMD EPYC).", "r²SCAN+rVV10 forces at displaced structures, for vibrations, in the DFT code (75 atoms): 1,502 s on 8 vCPUs (AMD EPYC).", "run in the DFT code that needed more memory, 2 runs: 403 to 485 s each on 8 vCPUs (AMD EPYC).", "r²SCAN+rVV10 single point (75 atoms): 405 s on 16 vCPUs (AMD EPYC).", "r²SCAN+rVV10 single point (75 atoms): 371 s on 8 vCPUs (AMD EPYC).", "rev-vdW-DF2 relaxation, 2 runs (75 atoms): 148 to 161 s each on 8 vCPUs (AMD EPYC).", "rev-vdW-DF2 single point, 2 runs (75 atoms): 81 to 86 s each on 8 vCPUs (AMD EPYC).", "vdW-DF2 relaxation, 2 runs (75 atoms): 284 to 912 s each on 8 vCPUs (AMD EPYC).", "vdW-DF2 single point, 2 runs (75 atoms): 165 to 301 s each on 8 vCPUs (Intel Xeon)."]}